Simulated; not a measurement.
{"formula": "Fe9Al15O32", "space_group": "C2", "property": "refractive index and optical absorption", "method": {"name": "r²SCAN+U by independent particles, moved to HSE06's gap, without excitons, local fields, phonons or spin–orbit coupling", "program": "dft", "known_error": "We have no test on magnets, and in our tests on 54 other crystals with direct gaps over 1.2 eV, it missed the refractive index measured below the gap by 3% on average."}, "notes": ["In a magnet one shift for all transitions is crude, and those within an ion's own shell, which colour many such crystals, are missing.", "The onsets share the error of HSE06's gap. In our tests on 44 magnetic insulators of 3d metals, HSE06 missed the measured gap, mostly an edge of absorption, by 0.7 eV on average, and was usually too wide.", "The remaining notes are on the crystal's structure and ground state.", "In our tests on oxides, the gap in r²SCAN with a U missed measured ones by 0.5 eV on average, and was about as often too wide as too narrow.", "r²SCAN+U can choose the wrong magnetic order, or give one to a crystal that really has none.", "With a U, an order of the d orbitals can distort a crystal far more than it really does."], "values": {"refractive_index_at_long_wavelengths": 1.83, "electronic_permittivity": 3.35, "refractive_index_at_589_nm": 1.85, "refractive_index_at_589_nm_by_polarisation": {"at 17° from a": 1.83, "along b": 1.85, "at 27° from c": 1.86}, "birefringence_at_long_wavelengths": 0.015, "birefringence_at_589_nm": 0.025, "abbe_number": null, "onset_of_direct_absorption_at_1_per_μm_eV": 3.19, "onset_above_band_gap_eV": 1.37, "onset_of_direct_absorption_at_10_per_μm_eV": 5.7, "direct_absorption_at_589_nm_per_μm": 0.06, "efficiency_of_an_ideal_solar_cell_0.5_μm_thick_by_direct_absorption_percent": 4.4}, "structure": {"cell": {"a": 10.041, "b": 5.774, "c": 19.167, "beta": 100.48}, "sites": [["Fe", "2a", 0, 0, 0], ["Fe", "4c", 0.0305, 0.5056, 0.095], ["Fe", "4c", 0.0337, 0.0064, 0.5928], ["Fe", "4c", 0.212, 0.0122, 0.157], ["Fe", "4c", 0.2229, 0.5134, 0.6563], ["Al", "2b", 0, 0.5054, 0.5], ["Al", "4c", 0.0064, 0.2648, 0.7495], ["Al", "4c", 0.0057, 0.7647, 0.7485], ["Al", "4c", 0.1218, 0.5099, 0.3754], ["Al", "4c", 0.1309, 0.0089, 0.8736], ["Al", "4c", 0.2439, 0.5154, 0.2506], ["Al", "4c", 0.2499, 0.2522, 0.0007], ["Al", "4c", 0.2497, 0.2559, 0.4995], ["O", "4c", 0.0375, 0.0139, 0.1929], ["O", "4c", 0.0474, 0.5144, 0.6906], ["O", "4c", 0.0596, 0.5162, 0.2001], ["O", "4c", 0.0726, 0.0154, 0.6983], ["O", "4c", 0.0736, 0.2876, 0.4415], ["O", "4c", 0.0736, 0.7269, 0.4425], ["O", "4c", 0.0796, 0.2279, 0.9388], ["O", "4c", 0.0808, 0.7805, 0.9367], ["O", "4c", 0.1709, 0.2945, 0.3085], ["O", "4c", 0.1707, 0.7322, 0.3099], ["O", "4c", 0.1823, 0.2309, 0.8084], ["O", "4c", 0.183, 0.7947, 0.807], ["O", "4c", 0.1851, 0.5046, 0.5509], ["O", "4c", 0.1913, 0.0001, 0.0522], ["O", "4c", 0.2028, 0.5032, 0.0579], ["O", "4c", 0.2092, 0.0069, 0.5591]], "relaxed_in": "r²SCAN+U (U = 2.5 eV on Fe)", "starting_structure": "a calculated one from the Materials Project"}, "ground_state": {"method": "r²SCAN+U", "program": "dft", "energy_above_hull_meV_per_atom": 5, "magnetic_order": "antiferromagnetic"}, "notes_on_the_results": {"notes": ["Every transition is moved up by 0.55 eV, which makes the least direct gap 1.85 eV, as in HSE06. The band gap in HSE06 is 1.82 eV, and without phonons nothing is absorbed between the two. The calculated cell, of 112 atoms, is nearly 8 copies of a smaller one, whose bands it folds together, so the least direct gap here may be an indirect gap of that smaller cell.", "The transition across r²SCAN+U's least direct gap is forbidden or nearly so: its Kane energy 2|p|²/m is under 0.01 eV. No transition at that point up to 3.0 eV higher has a mean Kane energy of 1 eV.", "Direct absorption that is under 1 per μm, but can still matter in a thick piece, begins at the least direct gap of 1.85 eV.", "Some polarisation reaches 1 per μm at 1.87 eV, and each has done so by 3.42 eV. But they don't all reach it at once until 3.75 eV.", "Up to 9 eV, the mean ε₂, smoothed by 0.1 eV, has a peak of 0.56 at 4.8 eV.", "Light of 589 nm lies above the direct gap, so the index there is the real part of a complex one, which we haven't tested and which can change fast with the wavelength. The mean index doesn't rise from 656 nm to 486, where it is 1.88 and 1.88, so it has no Abbe number.", "Sunlight (AM1.5G) offers 19.2 mA/cm² above the band gap of 1.82 eV, of which a film 500 nm thick on a mirror, with no reflection at its front, absorbs 3.3. With only the radiative loss of a perfect absorber with that gap, a film's efficiency would be 4.4%.", "The remaining notes are on the crystal's structure and ground state.", "The crystal's relaxation began in space group C2/m with 56 atoms in the primitive cell, and didn't keep that symmetry."]}, "run_times": {"this_property": ["HSE06 single point with band energies (112 atoms, 6 k-points, bands at 2 k-points, spin-polarised): 7.5 min on 32 vCPUs (Intel Xeon).", "r²SCAN+U single point with independent-particle optics (112 atoms, 49 k-points, 737 bands, k·p interpolation between the k-points, spin-polarised): 25 min on 16 vCPUs (Intel Xeon).", "r²SCAN+U single point with independent-particle optics, with its SCF unconverged (112 atoms, 49 k-points, 1 k-point for the optics, 223 empty bands, spin-polarised): 2.0 h on 16 vCPUs (Intel Xeon).", "r²SCAN+U single point with independent-particle optics (112 atoms, 49 k-points, 1 k-point for the optics, 223 empty bands, spin-polarised): 40 min on 16 vCPUs (AMD EPYC).", "Together these used 53 vCPU-hours."]}}